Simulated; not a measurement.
{"formula": "BaHI3O9", "space_group": "P2_1/c", "property": "point defect", "of": {"defect": "interstitial H"}, "method": {"name": "r²SCAN supercell at one k-point, searched from several starting structures in PBEsol, corrected for its size, and set against HSE06's band edges", "program": "VASP 6.6.1, with our DFT code for the band edges and the permittivity, and pydefect 0.10.1 for the correction"}, "notes": ["Charges from +1 to −1 were calculated, in a supercell of 112 atoms whose images lie 11.2 Å apart. There, at one mean-value k-point, away from Γ, VASP relaxed eleven defect structures with PBEsol, and then, with r²SCAN, the best at each charge that the defect held. A relaxation stops, often at its first step in the second functional, once it is predicted to gain under 4 meV more in the first or 8 meV in the second, and that gain is counted. One that runs out of steps may have up to 50 meV left. The size correction (after Kumagai and Oba) uses a static permittivity of 9.0 to 11.4 by axis.", "Only its likeliest places were calculated, so a lower one may have been missed. Only the nearest neighbours are listed, so longer bonds may be left out. HSE06 often makes so wide a gap too narrow, by a few tenths of an eV or, in the widest, by over 2 eV, so levels may lie further from one edge or both than is given, and one just inside the true gap may be missed. The edges' error also passes into the formation energies of charged states, and of those with a shallow or localised carrier.", "The remaining notes are on the crystal's structure and ground state.", "The gap in r²SCAN is typically 20 to 30% too narrow, by our tests.", "With spin–orbit coupling a gap in r²SCAN is usually too narrow, so it needn't be nearer the real one than the gap without."], "caution": "The crystal's structure or ground state is in some doubt; see the notes after the results.", "values": {"host_band_gap_eV": 4.74, "stable_charges": [1, -1], "transition_levels": [{"charges": "+1/-1", "above_valence_band_eV": 2.92, "below_conduction_band_eV": 1.82}], "formation_energy_with_fermi_level_at_valence_band_top_eV": {"+1": -1.35, "0": 2.29, "-1": 4.49}, "formation_energy_with_fermi_level_in_mid_gap_eV": 1.02, "growth_for_these_energies": {"chemical_potentials_from_elements_at_0_K_eV": {"H": -1.57}, "in_equilibrium_with": ["solid H₂O from the Materials Project", "solid Ba(IO₃)₂ from the Materials Project"]}}, "structure": {"cell": {"a": 7.793, "b": 8.038, "c": 13.849, "beta": 92.76}, "sites": [["Ba", "4e", 0.1513, 0.2041, 0.001], ["H", "4e", 0.2817, 0.6635, 0.6759], ["I", "4e", 0.0299, 0.5095, 0.2318], ["I", "4e", 0.3219, 0.6696, 0.9667], ["I", "4e", 0.4335, 0.2054, 0.2715], ["O", "4e", 0.0071, 0.1889, 0.6701], ["O", "4e", 0.0527, 0.5469, 0.6526], ["O", "4e", 0.1623, 0.1031, 0.3287], ["O", "4e", 0.1804, 0.5526, 0.0415], ["O", "4e", 0.2329, 0.6277, 0.4874], ["O", "4e", 0.3375, 0.7019, 0.7367], ["O", "4e", 0.3378, 0.1005, 0.8045], ["O", "4e", 0.4031, 0.2152, 0.1421], ["O", "4e", 0.485, 0.1758, 0.4524]], "relaxed_in": "r²SCAN", "starting_structure": "a measured one from the Crystallography Open Database"}, "ground_state": {"method": "r²SCAN", "program": "our DFT code", "energy_above_hull_meV_per_atom": 0, "magnetic_order": "none"}, "notes_on_the_results": {"notes": ["Aligned by the mean electrostatic potential, HSE06's valence-band top lies 0.58 eV below r²SCAN's, and its conduction-band bottom 0.32 eV above r²SCAN's, whose gap is 3.84 eV with the supercell's settings. These values leave out spin–orbit coupling, which narrows the ground state's gap by 0.11 eV. Unless it is said below, a deep level stays put while those edges move, so its depth changes by that edge's shift.", "The level (+1/−1) takes more than one electron at once (negative U), and there the charge 0 lies 0.72 eV higher.", "At a charge of +1, it has 1 O at 1.02 Å. At a charge of −1, it has 1 O at 0.98 Å, and one H atom has moved 3.2 Å off its site.", "By these energies the crystal can't form from H₂, I₂ and O₂ at 1000 K and 1 bar (−0.71 eV for H, −1.06 eV for I and −1.10 eV for O), so the growth that needs the least of those gases is taken, whether or not it is the best. From H₂ gas at 1000 K and 1 bar, whatever else that would form, H⁺ costs −2.21 eV with the Fermi level at the valence-band top.", "In r²SCAN the lowest state at a charge of −1 came from the proton's own structure, and lies 1.24 eV below the best from the other starting structures. From +1 to that state the H stays bonded to O, and one I–O bond lengthens from 1.93 to 3.80 Å.", "H is bonded at −1 as it is at +1, so it isn't a hydride there, and the two electrons are on the host.", "Steam and hydrogen's other gaseous compounds are counted only as solids at 0 K, so in a crystal that hydrogen reduces easily the true formation energy is higher. With the Fermi level less than 1.35 eV above the valence-band top, or less than 0.25 eV below the conduction-band bottom, its energy is below zero, so it would form until it had pushed the Fermi level back.", "The remaining notes are on the crystal's structure and ground state.", "The ground state's band edges weren't searched for again with spin–orbit coupling, so its gap with that may be too wide."], "on_the_method": {"known_error": "This sort of defect wasn't checked systematically, but donors' levels deeper than 0.1 eV were 0.4 eV from measured ones on average, and anion vacancies' 0.6 eV; formation energies were 0.5 eV off for Schottky and Frenkel pairs, nearly all in halides, and a like calculation of neutral oxygen vacancies was 0.8 eV off."}}, "run_times": {"this_property": ["Our DFT code, r²SCAN single point (56 atoms, 12 k-points): 9 s on 16 vCPUs (AMD EPYC).", "Our DFT code, HSE06 single point with band energies (56 atoms, 8 k-points, bands at 2 k-points): 4.8 min on 32 vCPUs (AMD EPYC).", "Our DFT code, r²SCAN single point with band energies (56 atoms, 24 k-points, bands at 4 k-points): 20 s on 16 vCPUs (AMD EPYC).", "Our DFT code, r²SCAN DFPT Γ-point phonons, permittivity and Born charges with their ground state (56 atoms, 12 k-points, further k-points of its own for the field's response): 9.4 min on 16 vCPUs (Intel Xeon).", "pydefect, finite-size charge corrections, 12 runs: 2 s each on 4 vCPUs (Intel Xeon), summing to 24 s.", "Its runs, timed or not, include those on the perfect crystal, and any on an element, but not those behind its hull of competing phases."]}}